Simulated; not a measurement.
{"formula": "AlTa4S8", "space_group": "P6_3/mmc", "property": "band gap", "method": {"name": "HSE06, without phonons or spin–orbit coupling, but for the values that name the coupling", "program": "dft", "known_error": "In our tests HSE06 closed several narrow gaps, of up to 0.3 eV, and an optical one of 0.75 eV. A zero can also be false where the real crystal has a lower symmetry."}, "notes": ["The calculation keeps the crystal's symmetry, so it could miss a gap that needs orbitals or charges to order, or atoms to pair."], "caution": "The crystal's structure or ground state is in some doubt; see the notes after the results.", "structure": {"cell": {"a": 6.657, "c": 12.105}, "sites": [["Al", "2a", 0, 0, 0], ["Ta", "2b", 0, 0, 0.25], ["Ta", "6h", 0.4942, 0.9884, 0.25], ["S", "4f", "1/3", "2/3", 0.1195], ["S", "12k", 0.1675, 0.335, 0.6208]], "relaxed_in": "r²SCAN", "starting_structure": "a guess, made by putting other elements into another crystal's structure, and relaxing or resizing it with learned potentials"}, "values": {"band_gap_eV": 0.0, "band_gap_with_spin_orbit_eV": 0.0}, "ground_state": {"method": "r²SCAN", "program": "dft", "energy_above_hull_meV_per_atom": 0, "band_gap_eV": 0.0, "band_gap_with_spin_orbit_eV": 0.0, "magnetic_order": "none"}, "notes_on_the_results": {"notes": ["When HSE06 is made self-consistent with spin–orbit coupling, there is still no gap.", "The remaining notes are on the crystal's structure and ground state.", "Learned potentials relaxed some other structures of this formula and put them higher, and DFT didn't calculate them, so one may still be lower."]}, "run_times": {"this_property": ["HSE06 single point with band energies (26 atoms, 48 k-points, bands at 8 k-points): 60 s on 16 vCPUs (AMD EPYC).", "HSE06 single point (26 atoms, 48 k-points): 44 s on 16 vCPUs (AMD EPYC).", "r²SCAN+SOC single point with band energies (26 atoms, 75 k-points, with a search for the band edges over many further k-points): 28 s on 16 vCPUs (AMD EPYC).", "HSE06+SOC single point with band energies (26 atoms, 48 k-points, bands at 2 k-points): 8.2 min on 16 vCPUs (AMD EPYC).", "Together these used 2.8 vCPU-hours."]}}